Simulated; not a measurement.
{"material": "amorphous SiO₂/largely crystalline HfO₂ with an oxide layer of 50% Al and 50% Ca, at 3.6×10¹⁴ cations/cm²", "family": "thinner and thicker dipole layers between amorphous silica and largely crystalline hafnia", "design": {"dopant": "Al", "codopant": "Ca", "share": 50, "cations": 4}, "added_cations_1e14_per_cm2": {"Al": 1.81, "Ca": 1.81}, "method": "Learned potentials made this structure. NEP89 quenched the two films, and PET-MAD relaxed them, and then, with every mass set to 25 u, melted the middle of the stack at 5000 K, held it at 3200 K for 4.5 ps, cooled it to 1400 K in 9 ps and then to 100 K, and relaxed it. r²SCAN at 500 eV (PAW, Γ point, dipole correction) then relaxed it for up to 12 steps, towards 0.12 eV/Å. Atoms tagged 0 stayed where the potentials put them, and those tagged 2 moved as one body. The undoped stacks' and crystalline oxides' values were calculated beforehand in the DFT code, with the same PAW files. A threshold shift is the vacuum step of a blank, which is the same stack with a layer of HfO₂, less this stack's. The blank's layer has as many cations as this one. What HSE06 adds to the blank is taken from a blank with eight. No cell was tested for whether bonds still join the silica to the hafnia.", "check_against_measurements": "At this dose the method failed its check. With La, Al and Y, mean shifts from the blank were 0.165 V off, where predicting no shift gives 0.166, though the three came out in the measured order. From the stack with no layer, which wasn't the check's zero, they were 0.05 V off. The measured values were interpolated or scaled from other doses, and the other elements and quantities are unchecked at this one. Measured with Al alone, in other stacks: +40 mV for each 10¹⁴/cm² (Suarez-Segovia et al., IEEE Electron Device Letters), and +0.12 V for 0.56 nm of its oxide (Zheng et al., IEEE Transactions on Electron Devices, 2022). No measured shift was compared for Ca.", "limits": "There is no silicon channel, gate metal or fixed charge, and the layer was put at the interface by hand. The potentials have no explicit long-range electrostatics. PET-MAD's energies favour large dipoles more than r²SCAN's do, so it probably exaggerates differences between layers. The slab's free faces can set its gap. The melt's height is fixed by an assumed volume for each oxide, which the added thickness mostly repeats.", "note": "This is one small glass. Its step scatters from glass to glass by 0.6 to 1.2 V, depending on the layer, so only the mean of many is a prediction. A state's shares are as the DFT code divides it among the atoms, and another division would give other shares.", "zero_of_the_shifts": "The blank only adds HfO₂ to HfO₂, which should shift nothing, yet its vacuum step lies 0.21 ± 0.05 V from that of the stack with no layer, for an unknown cause. So the zero of these shifts is unsure by about that much, and those from the blank were mostly more negative than the measured ones.", "threshold_shift_of_all_cells_V": {"mean": -0.305, "standard_error": 0.076, "cells": 128, "mean_from_the_stack_with_no_layer": -0.091}, "r2SCAN": {"vacuum_step_hafnia_less_silica_eV": -1.407, "slab_gap_eV": 4.092, "highest_filled_state_shares": {"O": 0.96, "Si": 0.0, "Hf": 0.04, "Al": 0.0, "Ca": 0.0}, "lowest_empty_state_shares": {"O": 0.4, "Si": 0.01, "Hf": 0.57, "Al": 0.0, "Ca": 0.03}, "threshold_shift_V": 0.42, "largest_force_left_eV_per_angstrom": 0.047, "dopants": {"Al": {"effective_coordination_number": 3.93, "oxygen_bond_angstrom": 1.765, "share_of_its_oxygens_on_Si": 0.75, "share_of_its_oxygens_on_Hf": 0.25}, "Ca": {"effective_coordination_number": 5.96, "oxygen_bond_angstrom": 2.504, "share_of_its_oxygens_on_Si": 0.21, "share_of_its_oxygens_on_Hf": 0.93}}, "Si_O_Si_bridges": 38, "oxygens_on_one_Si": 20, "O_O_bonds": 0}, "structure_from_the_learned_potentials": {"cell_angstrom": [10.5, 10.5, 28.0], "elements": "O O Si O O O O O O Si Si O Si Si Si O O O Si O O O Si O O O Si Si O O Si O O O Si O Si O O Si O O O O O Si O Si O Si Si O O Si Si Si O O O O O Si O O O O Si Si O O O O Hf Hf O Hf O O Hf O Hf O O Hf Hf O Hf O Hf O O O O O O Hf O O O O O Hf O Hf O O Hf Hf O O Hf O O O O O O O O O Hf O O O O Hf O O Hf Hf Hf O O Hf O Hf Hf O O O O O Hf O Al O Ca O O Ca O Al O", "tags": "100001000111110101000100000111101001000111011101100111001001000100101010111212121111222121222211111122111121212122212122121122121111222222221122111111111", "positions_angstrom": [[5.46, 4.24, 10.456], [2.27, 1.735, 8.644], [4.449, 5.534, 6.446], [8.019, 7.15, 5.454], [8.524, 3.012, 6.678], [8.243, 0.633, 16.55], [5.318, 6.712, 5.706], [0.569, 9.319, 8.894], [6.514, 10.289, 7.944], [2.865, 0.765, 9.804], [7.846, 7.524, 13.808], [5.874, 8.532, 10.019], [1.644, 0.917, 14.882], [0.95, 1.694, 11.995], [6.81, 8.898, 8.762], [7.183, 0.298, 14.031], [5.598, 1.404, 6.081], [8.331, 9.068, 9.373], [6.651, 0.181, 6.346], [6.735, 7.722, 7.652], [9.37, 0.597, 8.098], [4.834, 5.511, 16.328], [8.494, 4.187, 7.791], [1.124, 5.967, 8.569], [9.398, 8.479, 7.145], [2.342, 7.92, 7.423], [1.857, 1.486, 7.056], [9.618, 3.62, 10.469], [2.254, 2.404, 15.208], [6.811, 6.371, 14.34], [7.555, 10.159, 12.601], [7.057, 4.287, 8.491], [2.047, 5.453, 16.4], [2.818, 5.676, 6.352], [5.484, 4.293, 8.836], [2.768, 10.355, 14.437], [4.62, 2.615, 6.579], [8.17, 0.663, 5.909], [8.886, 5.684, 7.375], [5.002, 0.738, 11.688], [9.039, 9.795, 12.137], [8.164, 4.065, 11.042], [1.88, 10.378, 6.824], [4.465, 7.39, 12.788], [1.928, 2.979, 12.101], [0.834, 6.192, 10.149], [4.791, 5.529, 8.042], [1.437, 6.403, 15.18], [4.298, 1.277, 10.335], [1.972, 9.331, 8.058], [1.638, 6.504, 7.103], [10.107, 2.255, 11.216], [0.694, 1.144, 13.52], [6.715, 4.688, 11.442], [9.27, 1.555, 6.774], [6.573, 7.714, 6.032], [0.259, 4.759, 10.852], [0.367, 1.914, 6.497], [4.869, 4.063, 5.847], [4.675, 1.92, 12.775], [4.868, 2.918, 8.18], [9.285, 6.987, 6.492], [3.149, 9.836, 9.05], [3.783, 4.479, 13.586], [9.59, 3.572, 8.819], [6.321, 9.27, 5.559], [4.998, 3.292, 13.502], [9.541, 9.507, 8.401], [1.777, 0.649, 11.04], [3.066, 2.214, 6.259], [2.245, 6.184, 10.986], [0.346, 6.641, 6.101], [4.884, 1.745, 18.221], [8.463, 1.476, 18.22], [10.139, 5.981, 18.818], [3.128, 0.797, 21.009], [7.219, 8.788, 17.516], [8.378, 9.889, 20.53], [3.319, 3.87, 15.841], [6.627, 7.484, 22.543], [2.907, 8.877, 13.179], [5.171, 3.119, 15.107], [10.21, 0.807, 18.876], [4.861, 6.89, 14.754], [10.128, 6.045, 21.02], [3.124, 4.671, 22.494], [8.381, 3.38, 22.116], [10.322, 7.344, 10.532], [4.879, 8.632, 22.114], [6.624, 0.958, 18.956], [1.379, 7.161, 20.728], [4.877, 1.915, 20.723], [4.878, 7.163, 20.725], [3.126, 9.921, 22.477], [5.206, 0.477, 16.8], [8.415, 4.993, 18.46], [5.251, 8.539, 15.562], [1.015, 5.446, 13.958], [2.732, 7.294, 14.682], [8.264, 6.043, 16.78], [10.126, 7.483, 22.543], [3.128, 6.044, 21.02], [3.178, 0.692, 18.816], [1.328, 10.189, 18.171], [3.644, 3.366, 17.705], [2.56, 8.543, 17.954], [6.627, 6.047, 21.017], [4.887, 4.996, 18.377], [10.132, 2.23, 22.537], [6.588, 5.956, 18.905], [8.378, 8.635, 22.115], [6.344, 3.988, 12.909], [8.383, 4.639, 20.537], [1.382, 1.915, 20.718], [1.374, 9.886, 20.53], [6.911, 8.557, 12.802], [6.63, 9.927, 22.486], [0.38, 7.202, 16.093], [4.884, 9.888, 20.531], [10.133, 4.673, 22.494], [8.887, 7.928, 16.96], [3.128, 2.227, 22.543], [6.161, 3.453, 17.999], [8.826, 3.317, 17.582], [4.874, 4.637, 20.538], [4.878, 3.38, 22.118], [6.673, 6.266, 11.491], [6.629, 4.674, 22.488], [1.407, 6.916, 18.059], [2.079, 4.851, 12.419], [6.735, 10.031, 15.831], [3.165, 6.056, 18.861], [8.377, 7.164, 20.726], [10.13, 0.796, 21.01], [6.628, 2.233, 22.539], [1.378, 8.63, 22.115], [6.628, 0.798, 21.012], [3.131, 7.481, 22.546], [10.128, 9.925, 22.485], [8.38, 1.914, 20.724], [1.054, 0.377, 16.311], [10.481, 8.576, 18.138], [1.381, 3.379, 22.116], [1.378, 4.635, 20.535], [10.023, 8.291, 11.997], [9.167, 7.129, 13.05], [4.86, 8.941, 18.325], [1.141, 8.606, 12.581], [8.213, 8.475, 15.108], [7.042, 4.364, 15.636], [6.61, 0.476, 11.539], [5.761, 7.764, 11.572], [4.304, 9.847, 12.082]]}, "structure_after_r2SCAN": {"cell_angstrom": [10.5, 10.5, 28.0], "elements": "O O Si O O O O O O Si Si O Si Si Si O O O Si O O O Si O O O Si Si O O Si O O O Si O Si O O Si O O O O O Si O Si O Si Si O O Si Si Si O O O O O Si O O O O Si Si O O O O Hf Hf O Hf O O Hf O Hf O O Hf Hf O Hf O Hf O O O O O O Hf O O O O O Hf O Hf O O Hf Hf O O Hf O O O O O O O O O Hf O O O O Hf O O Hf Hf Hf O O Hf O Hf Hf O O O O O Hf O Al O Ca O O Ca O Al O", "tags": "100001000111110101000100000111101001000111011101100111001001000100101010111212121111222121222211111122111121212122212122121122121111222222221122111111111", "positions_angstrom": [[5.511, 4.278, 10.464], [2.27, 1.735, 8.644], [4.449, 5.534, 6.446], [8.019, 7.15, 5.454], [8.524, 3.012, 6.678], [8.554, 0.868, 16.312], [5.318, 6.712, 5.706], [0.569, 9.319, 8.894], [6.514, 10.289, 7.944], [2.931, 0.779, 9.779], [8.086, 7.68, 13.709], [5.85, 8.576, 9.99], [1.829, 1.085, 14.77], [1.067, 1.761, 11.934], [6.81, 8.898, 8.762], [7.396, 0.436, 13.824], [5.598, 1.404, 6.081], [8.331, 9.057, 9.37], [6.651, 0.181, 6.346], [6.735, 7.722, 7.652], [9.37, 0.597, 8.098], [5.057, 5.669, 16.131], [8.494, 4.187, 7.791], [1.124, 5.967, 8.569], [9.398, 8.479, 7.145], [2.342, 7.92, 7.423], [1.857, 1.486, 7.056], [9.697, 3.658, 10.45], [2.44, 2.571, 15.1], [7.037, 6.548, 14.225], [7.754, 10.267, 12.408], [7.057, 4.287, 8.491], [2.271, 5.634, 16.298], [2.818, 5.676, 6.352], [5.484, 4.293, 8.836], [2.953, 10.53, 14.3], [4.62, 2.615, 6.579], [8.17, 0.663, 5.909], [8.886, 5.684, 7.375], [5.181, 0.818, 11.57], [9.251, 9.908, 11.978], [8.247, 4.079, 11.027], [1.88, 10.378, 6.824], [4.643, 7.482, 12.719], [2.074, 3.027, 11.981], [0.908, 6.223, 10.14], [4.791, 5.529, 8.042], [1.674, 6.574, 15.067], [4.377, 1.305, 10.255], [1.972, 9.331, 8.058], [1.638, 6.504, 7.103], [10.213, 2.298, 11.176], [0.81, 1.285, 13.472], [6.82, 4.757, 11.38], [9.27, 1.555, 6.774], [6.573, 7.714, 6.032], [0.322, 4.805, 10.84], [0.367, 1.914, 6.497], [4.869, 4.063, 5.847], [4.924, 2.022, 12.648], [4.868, 2.918, 8.18], [9.285, 6.987, 6.492], [3.149, 9.836, 9.05], [3.948, 4.524, 13.469], [9.59, 3.572, 8.819], [6.321, 9.27, 5.559], [5.177, 3.372, 13.431], [9.541, 9.507, 8.401], [1.879, 0.665, 11.036], [3.066, 2.214, 6.259], [2.357, 6.217, 10.906], [0.346, 6.641, 6.101], [5.217, 1.982, 18.001], [8.805, 1.718, 17.975], [10.402, 6.26, 18.592], [3.458, 1.106, 20.78], [7.556, 9.042, 17.37], [8.708, 10.197, 20.302], [3.511, 4.041, 15.727], [6.957, 7.792, 22.315], [3.091, 9.006, 13.099], [5.354, 3.217, 15.032], [10.543, 1.098, 18.669], [5.115, 7.09, 14.673], [10.458, 6.353, 20.792], [3.454, 4.979, 22.265], [8.711, 3.688, 21.888], [10.431, 7.4, 10.494], [5.209, 8.94, 21.886], [6.97, 1.268, 18.733], [1.709, 7.469, 20.499], [5.207, 2.224, 20.495], [5.208, 7.471, 20.497], [3.456, 10.23, 22.248], [5.521, 0.678, 16.622], [8.703, 5.205, 18.222], [5.537, 8.72, 15.496], [1.255, 5.584, 13.869], [2.974, 7.47, 14.616], [8.538, 6.262, 16.565], [10.456, 7.791, 22.314], [3.458, 6.352, 20.792], [3.503, 0.959, 18.602], [1.645, 10.422, 18.026], [3.955, 3.6, 17.577], [2.868, 8.79, 17.768], [6.957, 6.356, 20.789], [5.204, 5.243, 18.176], [10.462, 2.539, 22.308], [6.897, 6.224, 18.684], [8.708, 8.943, 21.886], [6.508, 4.134, 12.89], [8.713, 4.948, 20.309], [1.712, 2.223, 20.49], [1.704, 10.195, 20.301], [7.135, 8.658, 12.664], [6.96, 10.235, 22.258], [0.638, 7.426, 15.944], [5.213, 10.196, 20.302], [10.463, 4.981, 22.266], [9.2, 8.13, 16.83], [3.458, 2.536, 22.315], [6.517, 3.739, 17.739], [9.172, 3.546, 17.336], [5.204, 4.945, 20.309], [5.207, 3.688, 21.89], [6.829, 6.331, 11.358], [6.958, 4.982, 22.26], [1.711, 7.17, 17.906], [2.258, 4.89, 12.334], [7.048, 10.231, 15.668], [3.513, 6.348, 18.649], [8.707, 7.472, 20.497], [10.46, 1.104, 20.782], [6.958, 2.542, 22.311], [1.708, 8.939, 21.886], [6.958, 1.106, 20.783], [3.46, 7.789, 22.318], [10.457, 10.233, 22.257], [8.709, 2.223, 20.495], [1.246, 0.543, 16.178], [10.8, 8.824, 18.001], [1.711, 3.688, 21.888], [1.708, 4.944, 20.306], [10.227, 8.403, 11.914], [9.402, 7.244, 12.978], [5.156, 9.15, 18.111], [1.341, 8.695, 12.49], [8.48, 8.665, 14.968], [7.298, 4.506, 15.433], [6.784, 0.548, 11.341], [5.922, 7.815, 11.525], [4.516, 9.948, 12.05]]}, "run_times": ["melt and quench of 2 cells with the learned potential PET-MAD, 64 runs (153 atoms): 3,004 to 7,152 s each on 4 vCPUs (AMD EPYC).", "r²SCAN relaxation, 128 runs (153 atoms): 80 to 699 s each on 16 vCPUs (AMD EPYC, Intel Xeon).", "HSE06 single point, 4 runs (153 atoms): 375 to 753 s each on 16 vCPUs (AMD EPYC, Intel Xeon)."]}